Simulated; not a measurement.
{"formula": "Sr2SnS3F2", "space_group": "Pnma", "property": "band gap under pressure", "method": {"name": "r²SCAN, from cells of slightly less and more volume with the shape and atoms relaxed, at 0 K", "program": "dft", "known_error": "In our tests of r²SCAN on nine mostly stiff crystals without moments, the gap's dE/d ln V was on average 1.0 eV from the measured one and its dE/dP 7 meV per GPa, though a soft crystal's error per GPa can be many times that."}, "notes": ["The slopes leave out spin–orbit coupling, which can change them.", "The remaining notes are on the crystal's structure and ground state.", "The gap in r²SCAN is typically 20 to 30% too narrow, by our tests."], "caution": "Some of these results are doubtful; see the notes after them.", "structure": {"cell": {"a": 5.967, "b": 18.898, "c": 5.975}, "sites": [["Sr", "8d", 0.2469, 0.073, -0.0024], ["Sn", "4c", 0.343, 0.25, 0.5727], ["S", "4c", 0.2511, 0.25, -0.0238], ["S", "8d", 0.2571, 0.6326, -0.0137], ["F", "8d", 0.0008, 0.4997, 0.2525]], "relaxed_in": "r²SCAN", "starting_structure": "a measured one from the Crystallography Open Database"}, "values": {"gap_slope_with_pressure_meV_per_GPa": -1.5, "gap_slope_with_log_volume_eV": 0.07, "least_direct_gap_slope_with_log_volume_eV": 0.07, "hydrostatic_bulk_modulus_GPa": 49.7}, "ground_state": {"method": "r²SCAN", "program": "dft", "energy_above_hull_meV_per_atom": 0, "band_gap_eV": 2.53, "band_gap_with_spin_orbit_eV": 2.52, "magnetic_order": "none"}, "notes_on_the_results": {"notes": ["With 2% less and more volume (steps of 0.02 in ln V), and the shape and atoms relaxed, the pressure changes by +1.04 and −0.95 GPa, which is a bulk modulus of 49.7 GPa. Each 1% of volume changes a by 0.33%, b by 0.21% and c by 0.46%.", "The r²SCAN gap changes by −2 meV when squeezed and by +1 meV when stretched, so dE/d ln V is 0.07 eV and dE/dP is −1.5 meV per GPa.", "The gap stays direct, so the least direct gap has nearly the same slope.", "A slope of under 1 eV in the volume is within the method's error, so even its sign is unsure."]}, "run_times": {"this_property": ["r²SCAN relaxation in a fixed cell, 6 runs (32 atoms, 80 k-points): from 28 s (2 steps) to 50 s (5 steps) on 16 vCPUs (AMD EPYC), summing to 4.0 min.", "r²SCAN single point with band energies, 3 runs (32 atoms, 16 k-points, bands at 25 k-points): 14 to 22 s each on 16 vCPUs (AMD EPYC), summing to 52 s.", "Together these used 77 vCPU-minutes."]}}